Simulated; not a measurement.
{"formula": "Nb3MnGa2C2", "space_group": "P3m1", "property": "electric field gradients and quadrupole couplings", "method": {"name": "r²SCAN", "program": "dft", "known_error": "In our tests on 74 crystals, none a known magnet or with a U, 83 quadrupole couplings lay typically 10% from the measured ones, but small ones can be far off, and in four salts with nearly degenerate d orbitals Fe's Mössbauer splittings were mostly 1.6 to 3 times too large."}, "notes": ["The gradients are for atoms at rest. Vzz is the tensor's principal value of largest size. A coupling is the size of eQVzz/h, for the isotope's tabulated quadrupole moment Q (Stone, IAEA, INDC(NDS)-0833, 2021). A site's number counts its element's sites in the structure's order.", "The gradients are those of the magnetic state, whose order, uneven filling of the orbitals or slight distortion can give a site a gradient or an asymmetry that the structure's symmetry forbids. Where it makes a site's atoms differ, the largest is given. An NQR line leaves out the hyperfine field of that order, which would split it.", "The remaining notes are on the crystal's structure and ground state.", "r²SCAN can give a metal moments that are too large, or that the real one lacks, and can choose the wrong order."], "caution": "The crystal's structure or ground state is in some doubt; see the notes after the results.", "structure": {"cell": {"a": 3.113, "c": 13.231}, "sites": [["Nb", "1a", 0, 0, 0], ["Nb", "1a", 0, 0, 0.3306], ["Nb", "1b", "1/3", "2/3", 0.5173], ["Mn", "1b", "1/3", "2/3", 0.8308], ["Ga", "1a", 0, 0, 0.6809], ["Ga", "1b", "1/3", "2/3", 0.1657], ["C", "1c", "2/3", "1/3", 0.4239], ["C", "1c", "2/3", "1/3", 0.9098]], "relaxed_in": "r²SCAN", "starting_structure": "a calculated one from the Open Quantum Materials Database"}, "values": {"sites": {"Nb1": {"Vzz_1e21_V_per_m2": 5.01, "asymmetry": 0.0, "isotope": "93Nb", "quadrupole_coupling_size_MHz": 38.7, "highest_NQR_line_MHz": 6.46}, "Nb2": {"Vzz_1e21_V_per_m2": 3.83, "asymmetry": 0.0, "isotope": "93Nb", "quadrupole_coupling_size_MHz": 29.6, "highest_NQR_line_MHz": 4.94}, "Nb3": {"Vzz_1e21_V_per_m2": 2.37, "asymmetry": 0.0, "isotope": "93Nb", "quadrupole_coupling_size_MHz": 18.4, "highest_NQR_line_MHz": 3.06}, "Mn": {"Vzz_1e21_V_per_m2": -0.42, "asymmetry": 0.0, "isotope": "55Mn", "quadrupole_coupling_size_MHz": 3.36, "highest_NQR_line_MHz": 1.01}, "Ga1": {"Vzz_1e21_V_per_m2": -11.6, "asymmetry": 0.0, "Vzz_axis": "along c", "isotope": "69Ga", "quadrupole_coupling_size_MHz": 48.1, "highest_NQR_line_MHz": 24.0}, "Ga2": {"Vzz_1e21_V_per_m2": -13.6, "asymmetry": 0.0, "Vzz_axis": "along c", "isotope": "69Ga", "quadrupole_coupling_size_MHz": 56.3, "highest_NQR_line_MHz": 28.2}, "C1": {"Vzz_1e21_V_per_m2": 0.16, "asymmetry": 0.0}, "C2": {"Vzz_1e21_V_per_m2": 0.77, "asymmetry": 0.0}}}, "ground_state": {"method": "r²SCAN", "program": "dft", "energy_above_hull_meV_per_atom": 72, "magnetic_order": "ferromagnetic", "kind_of_order_is_decided_in_this_method": false}, "notes_on_the_results": {"notes": ["By Löwdin's projections, Ga1's p orbital along the axis of Vzz holds 0.98 electrons, and the two across it 0.67 each on average; Ga2's p orbital along the axis of Vzz holds 0.97 electrons, and the two across it 0.63 each on average. These counts move charge from anions to cations, so they compare only between sites with like neighbours, and to about 0.03 electron. In our tests such counts followed large changes of a gradient, but not always those of about 10%.", "At Nb1, Nb2, Nb3, Mn, C1 and C2, a coarser mesh of k-points may change the gradient by up to a quarter, or by 0.04 × 10²¹ V/m² where it is small.", "The remaining notes are on the crystal's structure and ground state.", "The magnetic order is undecided, since the lowest states are too close to rank with confidence."]}, "run_times": {"this_property": ["r²SCAN single point with electric field gradients, 2 runs (8 atoms, spin-polarised): 47 s (2,000 k-points) and 1.7 min (4,500 k-points) on 16 vCPUs (AMD EPYC).", "r²SCAN single point (8 atoms, 972 k-points, spin-polarised): 31 s on 16 vCPUs (AMD EPYC).", "Together these used 48 vCPU-minutes."]}}